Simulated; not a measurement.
{"formula": "SrCa2Rh", "space_group": "Cmcm", "property": "core-level binding energy in X-ray photoemission", "of": {"line": "Sr 3d5/2"}, "method": {"name": "HSE06 without the valence electrons' spin–orbit coupling, with a core electron lifted to the Fermi level on one atom in a supercell of 48 atoms, and the valence electrons relaxed (ΔSCF)", "program": "dft", "known_error": "In our tests without moments, this calculation in HSE06 put 15 measured lines of elements past Ti too low by 0.4 to 2.8 eV, so only differences between one element's crystals should be set against measurements."}, "notes": ["The energies are the calculation's own, with no measured line to set their scale. In the supercell, the DFT code's search for a lower state of the electrons was off. Satellites, vibrations and surfaces are left out."], "structure": {"cell": {"a": 4.187, "b": 12.84, "c": 9.555}, "sites": [["Sr", "4c", 0, 0.0776, 0.25], ["Ca", "8f", 0, 0.3441, 0.0709], ["Rh", "4c", 0, 0.753, 0.25]], "relaxed_in": "r²SCAN", "starting_structure": "a calculated one from the Alexandria database"}, "values": {"binding_energy_from_the_fermi_level_eV": 132.26, "counted_from": "the Fermi level"}, "ground_state": {"method": "r²SCAN", "program": "dft", "energy_above_hull_meV_per_atom": 26, "magnetic_order": "none"}, "notes_on_the_results": {"notes": ["The same calculation in plain r²SCAN gives 133.58 eV. Part of that difference is the core's own, and alike in all of the element's crystals."]}, "run_times": {"this_property": ["HSE06 single point (8 atoms, 96 k-points): 34 s on 16 vCPUs (Intel Xeon).", "HSE06 ΔSCF core-level binding energy from a ground state and a spin-polarised core-hole run (48 atoms, 16 k-points): 48 min on 32 vCPUs (Intel Xeon).", "r²SCAN single point (8 atoms, 96 k-points): 6 s on 4 vCPUs (AMD EPYC).", "r²SCAN ΔSCF core-level binding energy from a ground state and a spin-polarised core-hole run (48 atoms, 16 k-points): 8.9 min on 16 vCPUs (Intel Xeon).", "Together these used 28 vCPU-hours."]}}